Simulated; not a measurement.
{"formula": "BaRuAuP", "space_group": "P4/nmm", "property": "Mössbauer parameters", "of": {"nucleus": "197Au"}, "method": {"name": "r²SCAN", "program": "dft", "known_error": "Those of linear gold(I) were 11 to 38% too small, and those of square-planar gold(III) up to 1.9 mm/s off, most of all where the measured one is near zero."}, "notes": ["Spin–orbit coupling is left out, which can move the gradients at and beside Au. In our tests it moved some heavy elements' by next to nothing, and Bi's in Bi₂Se₃ by over half.", "The line was fitted to shifts from −1.47 to +2.45 mm/s, so one outside that range may be further off."], "values": {"sites": {"Au": {"isomer_shift_mm_per_s": null, "quadrupole_splitting_mm_per_s": 4.63, "Vzz_1e21_V_per_m2": 43.6, "asymmetry": 0, "Vzz_axis": "along c"}}}, "structure": {"origin_choice": 2, "cell": {"a": 4.025, "c": 11.32}, "sites": [["Ba", "2c", 0.25, 0.25, 0.2604], ["Ru", "2a", 0.75, 0.25, 0], ["Au", "2b", 0.75, 0.25, 0.5], ["P", "2c", 0.25, 0.25, 0.8982]], "relaxed_in": "r²SCAN", "starting_structure": "a calculated one from the Alexandria database"}, "ground_state": {"method": "r²SCAN", "program": "dft", "energy_above_hull_meV_per_atom": 83, "magnetic_order": "none"}, "notes_on_the_results": {"notes": ["The parameters are for atoms at rest. Velocities are for the γ ray of 77.3 keV. The splitting has the sign of eQVzz, for the ground level's tabulated quadrupole moment Q of +547 mb (Stone, IAEA, INDC(NDS)-0833, 2021).", "At Au the isomer shift comes out as +4.26 mm/s.", "By Löwdin's projections in the DFT code, Au's d orbitals hold 9.71 electrons, and dxy + dx²−y² − (dxz + dyz)/2 − dz² is 0.00, with z along the axis of Vzz. These counts move charge from anions to cations, so they compare only between sites with like neighbours, and to about 0.03 electron. A positive imbalance makes Vzz more positive, but uneven p orbitals, which aren't counted, often outweigh it.", "The isomer shift is against a source in Pt, from the density at the nucleus by a straight line that is fitted to the measured shifts of 12 sites. It misses those by nearly a fifth of their range, so the shift isn't given as a value."]}, "run_times": {"this_property": ["r²SCAN single point with electric field gradients (8 atoms, 2,000 k-points): 43 s on 4 vCPUs (Intel Xeon).", "r²SCAN single point with electric field gradients on a coarser k-mesh as a check (8 atoms, 968 k-points): 21 s on 4 vCPUs (Intel Xeon).", "r²SCAN single point (8 atoms, 432 k-points): 23 s on 4 vCPUs (Intel Xeon).", "Together these used 5.8 vCPU-minutes."]}}